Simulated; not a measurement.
{"fragment": "MoCl4", "formula": "MoCl4", "covered_by": "CO*, 12 in the cell, or 10.7 a nm²", "face": "Mo(110)", "about": "Part of a network of reactions for the thermal atomic layer deposition of Mo on itself. The slab was cut from the crystal at rev-vdW-DF2's lattice (a = 3.149 Å), and is 6.7 Å thick, with its lowest 50% of atoms held. In rev-vdW-DF2's tests of this slab with Cl, CO and an adatom, a finer k-mesh than the energies' moved an energy of adsorption by up to 0.03 eV (1.5%), a wider cell (where the site was the same) by 0.02 eV (0.8%), and more held layers by 0.02 eV (0.9%), where the percentages are of those energies' mean size. ", "method": "Plane-wave PAW DFT in our DFT code. rev-vdW-DF2 made the structures and vibrations, from starts that learned potentials proposed, and r²SCAN+rVV10, optB88-vdW and RPBE are single points on those structures. optB88-vdW is close kin to rev-vdW-DF2, so their agreement shows little. RPBE has no dispersion, so it binds large fragments too weakly, to the slab and to each other. A star marks what is adsorbed. Energies are electronic, with no zero-point energy unless they say so. PET-MAD ran with D3 dispersion. The slab is Mo64, with its lowest 32 atoms held, in a cell of 1.12 nm² by 27.5 Å, with a dipole correction. Its k-mesh is 2×2 shifted for structures and 3×3 for energies, which are extrapolated from a Gaussian smearing of 0.2 eV. Each energy had a search for lower electronic states. rev-vdW-DF2's also tested for a magnet, and the other methods have spin only where it found one. In a bond or a structure the slab's atoms are marked (s) and the layer's (l), and z is from the slab's highest atom under the layer alone. Atoms count as bonded within 1.22 times the sum of their covalent radii plus 0.1 Å, and hollows of different stacking aren't told apart. Wavenumbers are with the slab held still, so by the reduced mass the stretch of a bond to one of its atoms is too low, by up to about half where that atom is much the lighter. The layer is held still too, so the stretch of a heavy atom's bond to one of its light atoms can be several times too low. The layer's copies are spectators, and whatever the equation names is added to them. Every structure has that same count, which stay whole on the slab but are arranged anew, and its energy is taken against the layer alone, as its own search arranged it, which needn't be the lowest way. What is added can squeeze the spectators into the rest of a small cell, which can cost more than on a wide face at this coverage. Only a metal atom that is added, bare or in a complex, may bond to spectators, and not if one of its ligands is their like. Any other bond to one counts as another species, and so as another step. Whether such a layer would form, or last at a process's temperature, isn't tested here.", "the_layer_alone_in_rev-vdW-DF2": {"copies_by_their_bonds": {"C to 1 Mo": 8, "C to 3 Mo": 4}}, "known_errors": ["Against 9 binding energies of H, O and small molecules on Ru, Rh and Ir, derived from measurements, the mean absolute error was 0.33 eV (29% of the mean size) in rev-vdW-DF2, 0.49 (43%) in r²SCAN+rVV10, 0.33 (29%) in optB88-vdW and 0.29 (25%) in RPBE. In rev-vdW-DF2, all of them were too strong. RPBE's error is mostly that of NH₃ and two alkanes, which it binds too weakly or not at all. In rev-vdW-DF2, 7 differences between them of over 0.2 eV (0.61 on average) were 25% off, and 100% had the right sign. So rev-vdW-DF2 missed our pass mark (0.2 eV and 25%, with differences under 50% off and 85% right in sign). Trends between faces are barely tested. No measured case had a halogen, a precursor or a large ligand, or was on Mo or a compound.", "In all 26 whole reactions that were checked against tabulated enthalpies (of metal halides, carbonyls and RuO₄), all four methods put the way from the gaseous precursor to the film too far uphill, by a mean 1.6 to 1.9 eV a molecule (47% to 57% of the mean size). Their spread doesn't show this error, and how it's shared among the steps is unknown.", "That check is of clean faces. Among spectators only two values were checked, water's binding among O on Ru and CO's barrier to burning among O on Rh (with 0.44 of a layer, against the measured 0.5), and the mean absolute error was 0.18 eV (20% of the mean size) in rev-vdW-DF2, 0.33 (37%) in r²SCAN+rVV10, 0.18 (21%) in optB88-vdW and 0.27 (30%) in RPBE. These are too few for a pass.", "A lower arrangement may exist. A fragment that is no step's reactant has seldom had such a start.", "Of 161 random states and tops on covered faces, a search twice as long from another seed found one lower by over 0.1 eV for 29 (18%), by 1.12 eV at most, and only a higher one for 25. It found one for 1 of the 2 that had none.", "In 14 random cases with no spin in the narrower cells, VASP's r²SCAN+rVV10 gave the saddles' heights over their two ends within 0.008 eV of this program's on average (1.0% of their mean size), and 0.04 eV at worst."], "search": "The learned potential PET-MAD relaxed 56 starts, and then 48 changes to the lowest. The starts brought the free molecule down onto the layer or into a hole in it, or took its poses from the clean face, so a lower form may lie behind a barrier. Some were set aside, as it broke up (10 starts). Another learned potential relaxed the lowest again. DFT relaxed 6 of the proposed structures.", "reaction": "MoCl4(g) → MoCl4*", "its_energy_eV": {"covered": {"rev-vdW-DF2": -1.24, "r²SCAN+rVV10": -1.03, "optB88-vdW": -1.18, "RPBE": 1.16, "range": "2.40 eV, 208% of their mean size (0.21 eV without RPBE)", "signs": "differ, but only by RPBE's"}, "clean": {"rev-vdW-DF2": -5.74, "r²SCAN+rVV10": -5.91, "optB88-vdW": -5.64, "RPBE": -3.59}}, "rise_from_the_clean_face_eV": {"rev-vdW-DF2": 4.51, "r²SCAN+rVV10": 4.88, "optB88-vdW": 4.46, "RPBE": 4.75, "range": "0.42 eV, 9% of their mean size (0.42 eV without RPBE)", "signs": "agree"}, "entrance": "PET-MAD pressed the molecule through the layer onto the slab and lifted it off in several ways, and DFT relaxed only the highest point of the lowest one or two, with the height of its centre held and springs that keep its bonds from stretching far, which can raise it. A point whose layer then moved by over 0.8 Å is passed over, so the easiest way in may be lower. It lay 6.2 Å from the slab, and at -0.25 eV against the free molecule in rev-vdW-DF2. So no clear barrier over the gas was seen, but the potential may hide one further in.", "in_rev-vdW-DF2": {"bonded": "Cl to 3 Mo; Mo to a spectator's O (×2)", "bonded_on_the_clean_face": "Mo to 4 Mo; Cl to 1 Mo (×2); Cl to 3 Mo (×2)", "bonds_to_the_slab_Å": {"Cl3–Mo(s)": [2.54, 2.59, 2.6]}, "own_bonds_Å": {"Mo1–Cl2": 2.23, "Mo1–Cl3": 2.87, "Mo1–Cl4": 2.25, "Mo1–Cl5": 2.25}, "bader_charge_e": 0.41, "bader_charges_e": {"Mo1": 2.03, "Cl2": -0.33, "Cl3": -0.56, "Cl4": -0.37, "Cl5": -0.36}, "work_function_eV": {"the_layer_alone": 6.63, "with_it": 6.07}, "wavenumbers_cm-1": "43 47 79 106 114 125 146 153 178 218 223 237 396 407 421", "to_the_nearest_spectators_Å": ["Mo1–O(l) 1.92", "Mo1–O(l) 2.06", "Cl3–C(l) 3.03"], "structure_Å": "Mo1 0.00 0.00 4.11; Cl2 -1.65 0.51 5.52; Cl3 1.75 -0.65 1.94; Cl4 1.71 1.02 5.17; Cl5 0.56 -2.06 4.83; Mo(s) 1.41 -2.27 -0.05; Mo(s) 0.38 0.30 0.03; Mo(s) 3.15 0.27 -0.06; O(l) -1.04 -0.69 2.65; O(l) 0.03 1.60 2.81; C(l) 4.04 -2.65 1.93"}, "notes": ["MoCl4* is bound differently on the clean face (Mo to 4 Mo; Cl to 1 Mo (×2); Cl to 3 Mo (×2)), so the two faces' values are of unlike states."], "doubts": ["Some of these results are doubtful; see the notes after them."], "notes_on_the_results": {"doubts": ["On PET-MAD 10 of 56 starts of MoCl4* broke up, so it may split where it reaches the slab, as most of those starts put it in a ready hole in the layer. Its state is only the lowest that stayed whole.", "In MoCl4* one Mo–Cl bond is 2.87 Å, against another's 2.23, so that ligand has nearly left.", "In rev-vdW-DF2 4 of 5 starts of MoCl4* on the clean face didn't stay as they were. The lowest of those became MoCl2* + 2 Cl*, 0.98 eV below the given state, which may be short-lived.", "On PET-MAD 63 of 64 starts of MoCl4* on the clean face broke up, so it may split as it lands. Its state is only the lowest that stayed whole."]}, "run_times": ["a search for a fragment's layers with the learned potential PET-MAD (104 atoms): 2,762 s on 16 vCPUs (AMD EPYC).", "anneals by molecular dynamics, and relaxations with a learned potential, and not DFT (88 atoms): 91 s on one shared H100.", "relaxations with a learned potential, and not DFT, 2 runs (88 to 93 atoms): 1 to 3 s each on one shared H100.", "rev-vdW-DF2 relaxation of a slab in our DFT code, 10 runs (88 to 93 atoms): 81 to 1,488 s each on 16 vCPUs (AMD EPYC, Intel Xeon).", "rev-vdW-DF2 single point on a slab in our DFT code, with a search for lower electronic states, 7 runs (88 to 93 atoms): 29 to 660 s each on 16 vCPUs (AMD EPYC, Intel Xeon).", "a search for a fragment's poses with the learned potential PET-MAD (69 atoms): 373 s on 16 vCPUs (AMD EPYC).", "a search for a fragment's poses among spectators with the learned potential PET-MAD (93 atoms): 1,260 s on 16 vCPUs (Intel Xeon).", "r²SCAN+rVV10 single point on a slab in our DFT code, with a search for lower electronic states, 4 runs (88 to 93 atoms): 245 to 638 s each on 16 vCPUs (AMD EPYC, Intel Xeon).", "optB88-vdW single point on a slab in our DFT code, with a search for lower electronic states, 4 runs (88 to 93 atoms): 141 to 480 s each on 16 vCPUs (Intel Xeon).", "RPBE single point on a slab in our DFT code, with a search for lower electronic states, 4 runs (88 to 93 atoms): 43 to 380 s each on 16 vCPUs (AMD EPYC).", "rev-vdW-DF2 force constants of an adsorbate by finite differences in our DFT code (93 atoms): 680 s on 16 vCPUs (AMD EPYC).", "rev-vdW-DF2 relaxation with a molecule's height held in our DFT code, with the learned potential PET-MAD choosing the steps, 2 runs (93 atoms): 241 to 413 s each on 16 vCPUs (AMD EPYC)."]}